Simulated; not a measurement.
{"formula": "TlCr2V3S8", "space_group": "Cm", "property": "a calculation that gave no result", "of": {"calculation": "magnetocrystalline anisotropy", "settings": {"functional": "r2SCAN", "self-consistent": false}}, "method": {"name": "magnetocrystalline anisotropy, for the crystal as relaxed in r²SCAN", "program": "dft"}, "notes": ["The remaining notes are on the crystal's structure and ground state.", "r²SCAN can choose the wrong magnetic order, or give one to a crystal that really has none."], "caution": "The crystal's structure or ground state is in some doubt; see the notes after the results.", "structure": {"cell": {"a": 17.646, "b": 3.478, "c": 8.695, "beta": 104.15}, "sites": [["Tl", "2a", 0, 0, 0], ["Cr", "2a", 0.1981, 0, 0.828], ["Cr", "2a", 0.7883, 0, 0.1621], ["V", "2a", 0.1493, 0, 0.4705], ["V", "2a", 0.4874, 0, 0.5015], ["V", "2a", 0.844, 0, 0.5161], ["S", "2a", 0.0676, 0, 0.6539], ["S", "2a", 0.2575, 0, 0.3406], ["S", "2a", 0.3228, 0, 0.0074], ["S", "2a", 0.4081, 0, 0.682], ["S", "2a", 0.5775, 0, 0.3196], ["S", "2a", 0.664, 0, 0.9832], ["S", "2a", 0.7333, 0, 0.6514], ["S", "2a", 0.9203, 0, 0.3332]], "relaxed_in": "r²SCAN", "starting_structure": "a calculated one from the Materials Project"}, "ground_state": {"method": "r²SCAN", "program": "dft", "energy_above_hull_meV_per_atom": 5, "magnetic_order": "ferrimagnetic"}, "notes_on_the_results": {"notes": ["The anisotropy is not settled, since the spins' response to spin–orbit coupling comes out unstable. An unstable response may be the method's fault, or the calculated collinear order may be no minimum.", "The remaining notes are on the crystal's structure and ground state.", "The crystal's relaxation began in space group C2/m with 14 atoms in the primitive cell, and didn't keep that symmetry.", "Against the structure on which the magnetic orders were first compared, the lowest one's relaxation shifts atoms by up to 0.14 Å.", "Without a U, the gap in r²SCAN of a compound with moments on an open d shell can be several times too narrow."]}, "run_times": {"this_calculation": ["r²SCAN single point with force-theorem magnetic anisotropy, stopped by an error, 3 runs (14 atoms, 60 k-points, spin-polarised): 51 to 82 s each on 16 vCPUs (AMD EPYC), summing to 3.5 min."]}}